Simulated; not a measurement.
{"formula": "Ba2Ag7In", "space_group": "P-4m2", "property": "optical response and colour of a metal", "method": {"name": "r²SCAN", "program": "dft", "known_error": "In our tests on 21 metals, its reflectance near 633 nm missed the measured one by 4 percentage points in the median, but by 19 to 28 in copper, TiN and AuAl₂, and in an earlier test by 38 in VN."}, "notes": ["The spectrum is that of independent particles, without local fields or spin–orbit coupling. The free electrons' damping isn't calculated, but taken as 0.1 eV. The transitions between bands are smeared by 0.1 eV, and their lifetimes, which would smooth peaks and dips, are left out.", "A reflectance is a flat surface's at normal incidence, and the colour is that of its mirror reflection in daylight. They and ε are means over polarisations. The film is free-standing and has that mean ε, and the sunlight is AM1.5G. The sphere is far smaller than the wavelength, and a value for a range is a mean over photon energy.", "r²SCAN puts the filled d bands of Ag too high, so any transitions from them begin too low, in a true metal by some tenths of an eV.", "The lowest plasmon is taken as the first energy at which ε₁ rises through zero with an ε₂ under 2, or under 5 if that zero is sharp. The strongest peak of energy loss can lie far higher."], "values": {"unscreened_plasma_energy_of_free_electrons_eV": 4.24, "least_unscreened_plasma_energy_over_polarisations_eV": 3.61, "polarisation_of_plasmon_and_onset": "across c", "lowest_plasmon_eV": 7.74, "interband_onset_eV": null, "reflectance_percent": {"450 nm": 69, "550 nm": 69, "633 nm": 70, "650 nm": 70}, "permittivity_at_633_nm": {"ε1": -12, "ε2": 13}, "interband_ε2": {"0.5 eV": 58, "0.75 eV": 46, "1 eV": 38, "1.25 eV": 28, "1.5 eV": 24, "2 eV": 12, "3 eV": 3.5, "5 eV": 4.4}, "plasmonic_quality_−ε1/ε2_at_633_nm": 0.93, "colour_CIELAB": {"L*": 86, "a*": 1, "b*": 0, "C*": 1}, "sunlight_absorbed_by_an_opaque_piece_percent": 30, "daylight_through_a_10_nm_film_percent": 36, "width_of_hyperbolic_range_eV": 0.0, "absorption_of_a_small_sphere_in_water_um2_per_um3": {"400 to 700 nm": 32, "700 to 1350 nm": 4.4}, "mean_interband_ε2_from_800_to_2500_nm": 37}, "structure": {"cell": {"a": 4.692, "c": 11.551}, "sites": [["Ba", "2g", 0, 0.5, 0.2415], ["Ag", "1a", 0, 0, 0], ["Ag", "1b", 0.5, 0.5, 0], ["Ag", "1c", 0.5, 0.5, 0.5], ["Ag", "2g", 0, 0.5, 0.634], ["Ag", "2g", 0, 0.5, 0.8709], ["In", "1d", 0, 0, 0.5]], "relaxed_in": "r²SCAN", "starting_structure": "a calculated one from the Alexandria database"}, "ground_state": {"method": "r²SCAN", "program": "dft", "energy_above_hull_meV_per_atom": 45, "magnetic_order": "none"}, "notes_on_the_results": {"notes": ["The free electrons' plasma energy is 4.24 eV (4.5 across c and 3.6 along c). The plasmon is given for light polarised across c, where the crystal conducts best. That polarisation's ε₁ first rises through zero at 4.03 eV, but with an ε₂ of 2.8 that is too damped to count as a plasmon. With such a loss a zero counts only if its width is under a fifth of its energy, and this one's width is 2.71 eV. The lowest zero that is sharp, or has little loss, is the plasmon at 7.74 eV. By axis, the lowest plasmons are: 7.74 eV (a zero at 4.03 eV is too damped) across c and 7.65 eV (a zero at 0.62 eV is too damped) along c.", "Up to 8 eV, the mean ε₂ of the transitions between bands has a local peak of 4.4 at 5.0 eV. For light polarised across c, the ε₂ of the transitions between bands is already over 1 at 0.3 eV, the lowest energy that is looked at, so no onset is given. A clear window, in which it stays under 1 just above the plasmon, is looked for only where the plasmon lies under 5 eV.", "At 633 nm, depending on the polarisation, it reflects 71% across c and 66% along c, a contrast of 5 points.", "Between 0.5 and 5 eV, a small sphere of it in water absorbs with its most prominent peak at 3.28 eV, where its cross-section for each volume is 127 μm² per μm³ and ε is −3.6 + 2.6i for the polarisation that absorbs most. The sphere's plasmon needs ε₁ near −3.5 and a small ε₂.", "From 3.77 eV to 4.03 eV, ε₁ is negative for one polarisation and positive for another, and that is the widest of several such stretches. But to count as hyperbolic it has to be larger in size than ε₂ in both, and no such range is 0.05 eV wide. Within that stretch it comes nearest at 3.89 eV, where ε is −0.50 + 2.4i across c and 0.58 + 3.0i along c."]}, "run_times": {"this_property": ["r²SCAN single point with independent-particle optics (10 atoms, 256 k-points, 128-point k-mesh for the optics, 168 bands, k·p interpolation between the k-points): 2.5 min on 4 vCPUs (AMD EPYC)."]}}